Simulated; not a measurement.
{"formula": "CaZnP2O7", "space_group": "P2_1/c", "property": "electric field gradients and quadrupole couplings", "method": {"name": "r²SCAN", "program": "dft", "known_error": "In our tests on 74 crystals, 83 quadrupole couplings of various elements lay typically 10% from the measured ones, and within 25% four times in five, though small ones can be far off."}, "notes": ["The gradients are for atoms at rest. Vzz is the tensor's principal value of largest size. A coupling is the size of eQVzz/h, for the isotope's tabulated quadrupole moment Q (Stone, IAEA, INDC(NDS)-0833, 2021). A site's number counts its element's sites in the structure's order.", "The remaining notes are on the crystal's structure and ground state.", "The gap in r²SCAN is typically 20 to 30% too narrow, by our tests."], "values": {"sites": {"Ca": {"Vzz_1e21_V_per_m2": 1.48, "asymmetry": 0.41, "isotope": "43Ca", "quadrupole_coupling_size_MHz": 1.46, "highest_NQR_line_MHz": 0.308}, "Zn": {"Vzz_1e21_V_per_m2": 5.65, "asymmetry": 0.56, "Vzz_axis": "at 76° to its shortest bond (to O)", "isotope": "67Zn", "quadrupole_coupling_size_MHz": 16.7, "highest_NQR_line_MHz": 4.74}, "P1": {"Vzz_1e21_V_per_m2": 4.88, "asymmetry": 0.38}, "P2": {"Vzz_1e21_V_per_m2": 4.99, "asymmetry": 0.25}, "O1": {"Vzz_1e21_V_per_m2": 8.75, "asymmetry": 0.46, "isotope": "17O", "quadrupole_coupling_size_MHz": 5.41, "highest_NQR_line_MHz": 1.56}, "O2": {"Vzz_1e21_V_per_m2": 7.78, "asymmetry": 0.22, "isotope": "17O", "quadrupole_coupling_size_MHz": 4.81, "highest_NQR_line_MHz": 1.43}, "O3": {"Vzz_1e21_V_per_m2": 8.46, "asymmetry": 0.65, "isotope": "17O", "quadrupole_coupling_size_MHz": 5.24, "highest_NQR_line_MHz": 1.47}, "O4": {"Vzz_1e21_V_per_m2": 7.95, "asymmetry": 0.35, "isotope": "17O", "quadrupole_coupling_size_MHz": 4.92, "highest_NQR_line_MHz": 1.44}, "O5": {"Vzz_1e21_V_per_m2": 12.6, "asymmetry": 0.56, "isotope": "17O", "quadrupole_coupling_size_MHz": 7.83, "highest_NQR_line_MHz": 2.23}, "O6": {"Vzz_1e21_V_per_m2": 9.03, "asymmetry": 0.6, "isotope": "17O", "quadrupole_coupling_size_MHz": 5.59, "highest_NQR_line_MHz": 1.58}, "O7": {"Vzz_1e21_V_per_m2": 8.88, "asymmetry": 0.53, "isotope": "17O", "quadrupole_coupling_size_MHz": 5.5, "highest_NQR_line_MHz": 1.57}}}, "structure": {"cell": {"a": 5.189, "b": 8.06, "c": 13.542, "beta": 111.46}, "sites": [["Ca", "4e", 0.0163, 0.1824, 0.2261], ["Zn", "4e", 0.2752, 0.6445, 0.6022], ["P", "4e", 0.3329, 0.208, 0.0222], ["P", "4e", 0.4264, 0.0238, 0.6698], ["O", "4e", 0.1138, 0.1942, 0.9112], ["O", "4e", 0.1979, 0.0417, 0.7136], ["O", "4e", 0.2518, 0.106, 0.102], ["O", "4e", 0.3105, 0.6174, 0.7657], ["O", "4e", 0.3155, 0.1009, 0.5524], ["O", "4e", 0.3707, 0.6705, 0.468], ["O", "4e", 0.4971, 0.1544, 0.3425]], "relaxed_in": "r²SCAN", "starting_structure": "a guess, made by putting other elements into another crystal's structure, and relaxing or resizing it with learned potentials"}, "ground_state": {"method": "r²SCAN", "program": "dft", "energy_above_hull_meV_per_atom": 0, "magnetic_order": "none"}, "run_times": {"this_property": ["r²SCAN single point with electric field gradients (44 atoms, 72 k-points): 20 s on 16 vCPUs (AMD EPYC)."]}}